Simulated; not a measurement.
{"step": "Ti(N(CH3)2)2* + H* → Ti(N(CH3)2)* + HN(CH3)2*", "face": "C49-TiSi₂(021)", "about": "Part of a network of reactions for the thermal atomic layer deposition of TiSi2 on itself. The slab was cut from the crystal at rev-vdW-DF2's lattice (a = 3.537, b = 13.585, c = 3.572 Å), and is 8.6 Å thick, with its lowest 56% of atoms held and Si outermost. In rev-vdW-DF2 it had the lowest surface energy, by only 0.1%, of 34 endings of 9 low-index faces that aren't polar, each in its smallest cell, at chemical potentials midway between those of the film's equilibria with its two neighbouring solids. In rev-vdW-DF2's tests of this slab with Cl, CO and an adatom, a finer k-mesh than the energies' moved an energy of adsorption by up to 0.010 eV (0.7%), a wider cell (where the site was the same) by 0.01 eV (0.8%), and more held layers by 0.04 eV (3.3%), where the percentages are of those energies' mean size. By rev-vdW-DF2's static energies this ending would take up more Si even at the film's Si-poor limit, so a lone fragment here binds to a face that would probably be partly covered. The solid TiSi2 of a cycle's reactions is the usual form, against which this one's static energy is -0.015 eV an atom in rev-vdW-DF2. The film is taken to be this form of the crystal, though it may grow in another, or be amorphous.", "method": "Plane-wave PAW DFT in our DFT code. rev-vdW-DF2 made the structures and vibrations, from starts that learned potentials proposed, and r²SCAN+rVV10, optB88-vdW and RPBE are single points on those structures. optB88-vdW is close kin to rev-vdW-DF2, so their agreement shows little, and RPBE has no dispersion, so it binds large fragments too weakly. A star marks what is adsorbed. Each fragment is alone in its cell on a clean face, where a film that grows is crowded and rough. Energies are electronic, with no zero-point energy unless they say so. The slab is Ti30Si60, with its lowest 50 atoms held, in a cell of 1.36 nm² by 27.5 Å, with a dipole correction. Its k-mesh is 2×2 shifted for structures and 3×3 for energies, which are extrapolated from a Gaussian smearing of 0.2 eV. Each energy had a search for lower electronic states. rev-vdW-DF2's also tested for a magnet, and the other methods have spin only where it found one. Wavenumbers are with the slab held still, so by the reduced mass the stretch of a bond to one of its atoms is too low, by up to about half where that atom is much the lighter. Reactants and products are each at their lowest found, and apart, from runs that aren't among those timed here. Atoms count as bonded within 1.22 times the sum of their covalent radii plus 0.1 Å, and hollows of different stacking aren't told apart.", "search": "The learned potential PET-MAD began 18 scans and 40 guesses with the bonds half made, and refined the lowest, which it also tried at 24 other places. Another learned potential climbed from 32 copies of the lowest tops. DFT tried 2 of the lowest paths, and a lower one may exist. Moves between sites and conformers are taken to be faster than the step. One calculator jumped between all these structures, which is the likely cause of any warning on its trajectory's energy.", "known_errors": ["Against 15 barriers of small molecules on Ru, Rh, Ir and NiAl, derived from measurements (three are those of functionals that match molecular beams, one of them RPBE), the mean absolute error was 0.41 eV (46% of the mean size) in rev-vdW-DF2, 0.50 (55%) in r²SCAN+rVV10, 0.35 (39%) in optB88-vdW and 0.16 (18%) in RPBE. On average rev-vdW-DF2 put the 7 from the gas 0.56 eV (77%) too low, the 5 splittings on the surface 0.29 eV (31%) too low and the 3 recombinations 0.28 eV (22%) too high. In rev-vdW-DF2, 29 differences between them of over 0.2 eV (0.87 on average) were 58% off, and 86% had the right sign. So rev-vdW-DF2 missed our pass mark (0.2 eV and 25%, with differences under 50% off and 85% right in sign). RPBE met it. Trends between faces are barely tested. No measured case had a halogen, a precursor or a large ligand, or was on Mo or a silicide.", "In all 26 whole reactions that were checked against tabulated enthalpies (of metal halides, carbonyls and RuO₄), all four methods put the way from the gaseous precursor to the film too far uphill, by a mean 1.6 to 1.9 eV a molecule (47% to 57% of the mean size). Their spread doesn't show this error, and how it's shared among the steps is unknown.", "A random 162 steps were searched again on PET-MAD alone, about three times as hard and from another seed. In rev-vdW-DF2 its top was over 0.1 eV lower (about 14% of a typical barrier) in 24, and that much higher in 11. Only 10 of the lower ones were converged saddles that lead to the products, and those were at most 0.5 eV lower.", "As a test of the program alone, VASP made r²SCAN+rVV10 single points on the same structures for 1099 steps of smaller fragments without spin. Its barriers differed from our DFT code's by a mean 0.004 eV (0.6% of their mean size), and by at most 0.03."], "outcome": "The top is a saddle that was converged on DFT's forces, with a negative curvature along its mode. DFT relaxations from its two sides gave the structures before and after it. Those could stop at 0.05 eV/Å, so either may be a shelf and no true minimum. It's the highest point of a path of several stages, not all of which DFT followed.", "top_above_the_reactants_eV": {"r²SCAN+rVV10": 1.64, "optB88-vdW": 1.5, "RPBE": 1.35}, "reaction_energy_eV": {"rev-vdW-DF2": 0.21, "r²SCAN+rVV10": 0.27, "optB88-vdW": 0.24, "RPBE": -0.27, "range": "0.54 eV, 218% of their mean size (0.06 eV without RPBE)", "signs": "differ, but only by RPBE's"}, "rates": {"about": "By transition-state theory, at kT/h over the highest in free energy of the top and the two sides, with no tunnelling, diffusion or count of equivalent paths. Where two fragments meet, a constant is per site, and is to be multiplied by both coverages. The adsorbate's atoms vibrate harmonically on a rigid slab, with imaginary modes and those under 50 cm⁻¹ raised to that, which understates the entropy of what is loosely bound.", "°C": [200, 300, 400], "forward": {"rev-vdW-DF2_zero_point_change_to_the_top_eV": -0.12, "rev-vdW-DF2_prefactor_over_the_top_at_300_°C_per_s": "1.1e+14", "log10_rate_constant_per_s": {"rev-vdW-DF2": [-0.9, 1.7, 3.6], "r²SCAN+rVV10": [-2.3, 0.6, 2.7], "optB88-vdW": [-0.9, 1.8, 3.7], "RPBE": [0.7, 3.1, 4.8], "range": [3.0, 2.5, 2.1], "range_without_RPBE": [1.4, 1.2, 1.0]}}, "backward": {"rev-vdW-DF2_zero_point_change_to_the_top_eV": -0.27, "rev-vdW-DF2_prefactor_over_the_top_at_300_°C_per_s": "5.7e+12", "log10_rate_constant_per_s": {"rev-vdW-DF2": [1.8, 3.7, 5.2], "r²SCAN+rVV10": [1.0, 3.1, 4.6], "optB88-vdW": [2.1, 4.1, 5.4], "RPBE": [-1.7, 0.9, 2.7], "range": [3.8, 3.2, 2.7], "range_without_RPBE": [1.1, 1.0, 0.8]}}}, "in_rev-vdW-DF2": {"apart": {"Ti(N(CH3)2)2*": "Ti to 4 Si and 2 Ti; N to 1 Si", "H*": "H to 1 Si", "Ti(N(CH3)2)*": "Ti to 4 Si and 2 Ti", "HN(CH3)2*": "N to 1 Si"}, "along_the_path": {"before": {"eV_against_the_top_on_the_structures_mesh": -0.66, "parting_Ti1–N6_Å": 1.91, "forming_N6–H20_Å": 2.9, "bonded": "Ti to 3 Si and 2 Ti; N to 1 Ti; H to 1 Si and 1 Ti"}, "top": {"eV_against_the_top_on_the_structures_mesh": 0.0, "parting_Ti1–N6_Å": 2.04, "forming_N6–H20_Å": 1.69, "bonded": "Ti to 3 Si and 3 Ti; H to 1 Si"}, "after": {"eV_against_the_top_on_the_structures_mesh": -1.25, "parting_Ti1–N6_Å": 2.29, "forming_N6–H20_Å": 1.03, "bonded": "Ti to 4 Si and 2 Ti"}}, "at_the_top": {"bonds_to_the_slab_Å": {"Ti1–Si(s)": [2.49, 2.52, 2.88], "Ti1–Ti(s)": [3.37, 3.38, 3.41], "H20–Si(s)": [1.7]}, "own_bonds_Å": {"Ti1–N6": 2.04, "C2–N6": 1.46, "N6–C7": 1.46, "Ti1–N15": 1.9, "C11–N15": 1.45, "N15–C16": 1.45}, "bader_charge_e": 0.43, "bader_charges_e": {"Ti1": 1.56, "C2": 0.31, "N6": -1.05, "C7": 0.3, "C11": 0.33, "N15": -1.12, "C16": 0.34}, "work_function_eV": {"clean": 4.95, "with_it": 4.06}, "d_band_centre_of_the_bonded_atoms_when_clean_eV": 1.01, "largest_move_of_a_slab_atom_Å": 0.24, "wavenumbers_cm-1": "670i 18 37 69 74 81 86 93 122 148 177 195 214 245 249 257 273 303 330 442 554 620 761 818 891 926 1018 1038 1044 1051 1093 1100 1112 1140 1194 1232 1371 1383 1394 1404 1406 1413 1422 1423 1430 1431 1440 1449 2853 2860 2867 2878 2898 2905 2910 2924 2953 2977 2979 2993", "structure_Å": "Ti1 0.00 0.00 1.06; C2 -1.00 -2.31 2.74; H3 -1.86 -2.96 2.97; H4 -0.27 -2.89 2.15; H5 -0.52 -2.04 3.70; N6 -1.42 -1.11 2.02; C7 -2.38 -0.36 2.83; H8 -1.91 0.02 3.75; H9 -3.23 -1.01 3.13; H10 -2.79 0.49 2.26; C11 0.50 2.01 3.09; H12 1.25 2.81 2.96; H13 -0.43 2.36 2.59; H14 0.28 1.91 4.17; N15 0.96 0.76 2.52; C16 2.17 0.25 3.14; H17 2.46 -0.71 2.69; H18 2.03 0.10 4.23; H19 3.01 0.96 3.00; H20 -2.53 -1.63 0.84; Si(s) 0.08 0.03 -1.82; Ti(s) -1.64 -1.93 -1.23; Ti(s) 2.62 0.26 -1.06; Ti(s) -0.06 2.59 -1.08; Si(s) 0.99 -1.83 -0.31; Si(s) -1.89 0.76 -0.41; Si(s) -4.00 -2.01 0.09"}}, "run_times": ["a search for a fragment's poses with the learned potential PET-MAD (109 atoms): 1,310 s on 16 vCPUs (Intel Xeon).", "a search for a step's saddles with the learned potential PET-MAD (110 atoms): 3,227 s on 16 vCPUs (AMD EPYC).", "rev-vdW-DF2 search for a saddle and its ends in our DFT code, with the learned potential PET-MAD choosing the steps (110 atoms): 832 s on 16 vCPUs (AMD EPYC).", "rev-vdW-DF2 relaxation of a slab in our DFT code (90 atoms): 52 s on 16 vCPUs (Intel Xeon).", "rev-vdW-DF2 single point on a slab in our DFT code, with a search for lower electronic states, 3 runs (90 to 110 atoms): 22 to 475 s each on 16 vCPUs (AMD EPYC, Intel Xeon).", "r²SCAN+rVV10 single point on a slab in our DFT code, with a search for lower electronic states, 2 runs (90 to 110 atoms): 124 to 166 s each on 16 vCPUs (AMD EPYC).", "optB88-vdW single point on a slab in our DFT code, with a search for lower electronic states, 2 runs (90 to 110 atoms): 68 to 86 s each on 16 vCPUs (Intel Xeon).", "RPBE single point on a slab in our DFT code, with a search for lower electronic states, 2 runs (90 to 110 atoms): 38 to 41 s each on 16 vCPUs (AMD EPYC).", "searches for saddles and their ends with a learned potential, and not DFT (110 atoms): 31 s on one shared H100.", "rev-vdW-DF2 force constants of an adsorbate by finite differences in our DFT code, 4 runs (110 atoms): 535 to 2,262 s each on 16 vCPUs (AMD EPYC, Intel Xeon)."]}